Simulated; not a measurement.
{"formula": "SrZnAsF", "space_group": "P4/nmm", "property": "point defect", "of": {"defect": "Co on Zn's site"}, "method": {"name": "HSE06 supercell at one k-point, with the atoms held where r²SCAN left them after a search in PBEsol, and corrected for its size", "program": "VASP 6.6.1, with our DFT code for the band gap and the permittivities, and pydefect 0.10.1 for the correction", "known_error": "Twelve levels of V to Ni in five semiconductors, none an oxide or halide, lay 0.2 eV too near the valence band on average and up to 0.75."}, "notes": ["Charges from +3 to −3 were calculated, in a supercell of 64 atoms whose images lie 11.6 Å apart. There, at one mean-value k-point, away from Γ, VASP relaxed 33 defect structures with PBEsol, and then, with r²SCAN, the best at each charge that the defect held. A relaxation stops, often at its first step in the second functional, once it is predicted to gain under 4 meV more in the first or 8 meV in the second, and that gain is counted. One that runs out of steps may have up to 50 meV left. The size correction (after Kumagai and Oba) uses a static permittivity of 13.1 to 17.0 by axis.", "VASP then ran HSE06 on four of the defect's structures and on the perfect cell, with the atoms held. Those are the states that were stable in r²SCAN or might become so, with any other spin that lay lowest in PBEsol but that neither of the two could hold, and the hybrid hasn't tested any other charge. The valence-band top is the perfect cell's highest level, moved by r²SCAN's step from its k-point to the true top, and the gap of 1.5 eV is HSE06's by our DFT code.", "Where Co has a partly filled d or f shell, its levels are less sure, since its structures and spins come from semilocal functionals, and a hybrid too can misplace such a shell.", "Only the nearest neighbours are listed, so longer bonds may be left out."], "values": {"host_band_gap_eV": 1.5, "stable_charges": [0, -1], "transition_levels": [{"charges": "0/-1", "above_valence_band_eV": 0.85, "below_conduction_band_eV": 0.66}]}, "structure": {"origin_choice": 2, "cell": {"a": 4.099, "c": 9.124}, "sites": [["Sr", "2c", 0.25, 0.25, 0.3468], ["Zn", "2a", 0.75, 0.25, 0], ["As", "2c", 0.25, 0.25, 0.8318], ["F", "2b", 0.75, 0.25, 0.5]], "relaxed_in": "r²SCAN", "starting_structure": "a calculated one from the Materials Project"}, "ground_state": {"method": "r²SCAN", "program": "our DFT code", "energy_above_hull_meV_per_atom": 0, "magnetic_order": "none"}, "notes_on_the_results": {"notes": ["As the Fermi level rises through the gap, the defect's charge goes from 0 to −1. (0/−1) lies 0.85 eV above the valence-band top and 0.66 eV below the conduction-band bottom. No positive state was found to be stable in the gap (though the crossing (+2/0) lies only 0.27 eV inside the valence band).", "Counting from the valence-band top, the study from r²SCAN's energies, in the same gap, has (0/−1) at 0.79 eV.", "At a charge of 0, with three unpaired electrons and 90% of the atoms' spin on one Co, it has 4 As at 2.54 Å and 4 Zn at 2.85 Å, where Zn had 4 As at 2.56 Å and 4 Zn at 2.90 Å. At a charge of −1, with two unpaired electrons and 97% of the atoms' spin on one Co, it has 4 As at 2.49 to 2.62 Å and 4 Zn at 2.79 Å, where Zn had 4 As at 2.56 Å and 4 Zn at 2.90 Å.", "In HSE06 some of the charge is in a band at a charge of +1, so that state is left out.", "The remaining notes are on the crystal's structure and ground state.", "At its size, the gap in r²SCAN is typically 20 to 40% too narrow, by our tests, and can be under half the real one."]}, "run_times": {"this_property": ["Our DFT code, r²SCAN single point (8 atoms, 64 k-points): 6 s on 4 vCPUs (AMD EPYC).", "Our DFT code, HSE06 single point (8 atoms, 147 k-points): 24 s on 16 vCPUs (AMD EPYC).", "Our DFT code, r²SCAN single point with band energies (8 atoms, 128 k-points, bands at 4 k-points): 12 s on 4 vCPUs (Intel Xeon).", "Our DFT code, r²SCAN DFPT Γ-point phonons, permittivity and Born charges with their ground state (8 atoms, 144 k-points, 1,152-point k-mesh for the density and further k-points of its own for the field's response): 74 s on 16 vCPUs (AMD EPYC).", "pydefect, finite-size charge corrections, 39 runs: 2 to 4 s each on 4 vCPUs, summing to 96 s.", "Its runs, timed or not, include those on the perfect crystal, and the semilocal search for the defect's structures."]}}